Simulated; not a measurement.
{"compound": "In2(C7H16NO)2(tBu)4", "formula": "C30H68In2N2O2", "g_per_mol": 718.5, "ligands_with_charges_guessed_from_their_bond_lengths": {"C7H16NO": "CC(C)(C)NCCC[O-], bound by 1 O to 2 metal atoms in the start", "tBu": "C[C-](C)C, bound by 1 C in the start"}, "crystal": "This packing is hypothetical. The start is the measured structure of Ga2(C7H16NO)2(tBu)4 (at 153 K, Willner et al., 2008, doi:10.1039/b811792f; COD 7004764), with its Ga replaced by In. A real crystal of the compound, if there is one, may pack or join in another way, which would probably make it less volatile. Some of its sites were disordered, and only one of each was kept. As it's used here, it's in C2/c and is made of molecules, with 4 C30H68In2N2O2 in a primitive cell.", "method": "Plane-wave PAW DFT in VASP 6.6.1, at 520 eV, without spin–orbit coupling. rev-vdW-DF2 relaxed the crystal, with its cell and in its starting symmetry unless a mode at Γ proved clearly unstable, and the free molecule. r²SCAN-D4, r²SCAN+rVV10 and, in all but the dearest crystals, PBE0-D4 are single points on those structures. The compound is taken to stay this crystal and to evaporate whole: melting, other crystal forms, the loss of a ligand and decomposition weren't calculated, so a value doesn't show that it can be sublimed. Each molecule is in a cube that keeps it over 9 Å from its images, with a dipole correction. The crystal's k-mesh is 2×2×1 for its energies, in a primitive cell of 11.4×13.5×26.9 Å, and repeats over at least 10.5 Å for its relaxation. PBE0's exact exchange is cut off at 7 Å in both phases. No other size of molecule was tried in the vapour. Its vibrations weren't calculated, so it has no vapour pressure, and the crystal's stability is untested.", "known_errors": ["In a check against measurements, rev-vdW-DF2 met our marks for enthalpies and temperatures, but missed our mark for changes between like compounds. They're mostly halides, carbonyls, cyclopentadienyls and β-diketonates, with no amide or alkoxide. Some vibrations, single points and gases' shapes were redone after its first scores.", "On 69 measured crystals the enthalpy's mean error was 13% in rev-vdW-DF2, 13% in r²SCAN-D4, 19% in r²SCAN+rVV10 and 11% in PBE0-D4, with biases of +8%, +3%, +17% and +3%. Part of that is the measurements', as two of one compound differ by 13% on average, in the 39 that have several. In rev-vdW-DF2 the change between 92 like pairs was off by 14 kJ/mol (81% of its mean size), with the right sign in 40 of the 53 changes of 10 kJ/mol or more.", "On 29, the kelvins at which a measured pressure is reached were off by 8%, 12%, 8% and 12%, in that order of methods, and the pressures by a mean 1.0, 1.6, 1.0 and 1.7 powers of ten. For the 16 metal-organics, hypothetical packings included, log10 of the calculated pressure over the measured one averaged +1.2, +1.9, +0.1 and +2.4, and 9 M(acac)3's entropies of sublimation were 12 to 20% too high, which r²SCAN+rVV10's high enthalpies offset.", "Hypothetical packings were off by 24% in 25 enthalpies and 15% in 6 temperatures, in rev-vdW-DF2. The worst temperature, ZrBr4's, was off by -44%.", "A second DFT program, our DFT code, repeated 44 early crystals' static energies on the same structures. It differed by a mean 1.5% in r²SCAN+rVV10, but was always lower in rev-vdW-DF2: by 4 to 7% for compounds with carbon, and by up to 18% for halides.", "In small crystals, 680 eV (six tested) or finer grids (five) moved the static energies by 0.6% at most. Another 3 Å on the least vacuum and the mesh's least repeat (eleven) moved them by up to 0.3%, or 2% in SbI3. A larger cell for the vibrations moved six crystals' entropies by up to 1.6%, and their lowest optical modes by up to 7%, but in 39 whose first cell had forces of over 0.04 eV/Å it moved the entropy by up to 6%, and in 17 of those a low mode by 10 to 58%. ", "For a random 30 early molecules of over 35 atoms, a longer search of the gas's shapes, from another seed, gained at most 0.6 kJ/mol (0.3% of the static energy). "], "spin": {"net_unpaired_electrons": "0", "about": "No other spin of the crystal's own molecule was calculated. The monomer's spin was chosen separately."}, "sublimation": [{"change": "In2(C7H16NO)2(tBu)4, crystal → In2(C7H16NO)2(tBu)4, gas", "static_energy_kJ_per_mol": {"rev-vdW-DF2": 172.6, "r²SCAN-D4": 149.7, "r²SCAN+rVV10": 177.1, "PBE0-D4": 141.6, "range": "35.5 kJ/mol, 22% of their mean size"}, "enthalpy_at_298_K_kJ_per_mol_guessed_as_2RT_less": {"rev-vdW-DF2": 167.6, "r²SCAN-D4": 144.8, "r²SCAN+rVV10": 172.2, "PBE0-D4": 136.6, "range": "35.6 kJ/mol, 23% of their mean size"}}, {"change": "1/2 In2(C7H16NO)2(tBu)4, crystal → InC15H34NO (the monomer), gas", "static_energy_kJ_per_mol": {"rev-vdW-DF2": 130.5, "r²SCAN-D4": 122.2, "r²SCAN+rVV10": 136.3, "PBE0-D4": 117.0, "range": "19.3 kJ/mol, 15% of their mean size"}, "enthalpy_at_298_K_kJ_per_mol_guessed_as_2RT_less": {"rev-vdW-DF2": 125.5, "r²SCAN-D4": 117.2, "r²SCAN+rVV10": 131.3, "PBE0-D4": 112.0, "range": "19.3 kJ/mol, 16% of their mean size"}}], "parts_of_the_first_static_energy_kJ_per_mol": {"parting_the_rigid_molecules_in_rev-vdW-DF2": 197.4, "their_relaxing_in_the_gas_in_rev-vdW-DF2": -24.9, "the_D4_term_of_r²SCAN-D4": 109.5, "the_D4_term_of_PBE0-D4": 164.1}, "in_rev-vdW-DF2": {"mean_bonds_Å": {"relaxed_crystal": {"In–O": 2.193, "In–C": 2.223}, "gas": {"In–O": 2.203, "In–C": 2.232}}, "crystal": {"density_g_per_cm3": 1.312, "short_contacts_between_molecules_Å": {"H···H": 2.22, "C···H": 2.82, "C···C": 3.62}, "space_group": "C2/c", "hall_symbol": "-C 2yc", "cell_Å_and_degrees": [24.536, 11.388, 27.426, 90.0, 108.337, 90.0], "fractional_sites": "In 0.8826 0.3461 0.6012; In 0.8971 0.6480 0.5932; O 0.8329 0.5089 0.5869; O 0.9471 0.4857 0.6148; N 0.6681 0.4664 0.6513; N 0.6329 0.9939 0.6724; C 0.6030 0.6373 0.6538; C 0.5650 0.4534 0.6038; C 0.6017 0.4476 0.6995; C 0.7144 0.0136 0.6395; C 0.7201 0.1053 0.7246; C 0.7198 0.8859 0.7150; C 0.9091 0.3536 0.7205; C 0.9476 0.1809 0.6853; C 0.8433 0.1910 0.6763; C 0.9305 0.2487 0.5181; C 0.3260 0.8012 0.4832; C 0.8567 0.1215 0.5371; C 0.9215 0.8150 0.5139; C 0.4209 0.1037 0.4898; C 0.3281 0.2055 0.4828; C 0.9052 0.6729 0.7076; C 0.9497 0.8391 0.6739; C 0.8428 0.8226 0.6493; C 0.6910 0.5245 0.6145; C 0.6009 0.0904 0.6411; C 0.7732 0.5304 0.5772; C 0.0060 0.4759 0.6174; C 0.7503 0.4767 0.6180; C 0.0382 0.5880 0.6397; C 0.6101 0.5031 0.6516; C 0.6963 0.0015 0.6879; C 0.8961 0.2632 0.6774; C 0.8728 0.2481 0.5286; C 0.8920 0.6965 0.5135; C 0.8991 0.7537 0.6618; H 0.6964 0.4779 0.6875; H 0.6209 0.9862 0.7049; H 0.6350 0.6750 0.6879; H 0.6075 0.6818 0.6196; H 0.0600 0.1589 0.6559; H 0.5694 0.4898 0.5680; H 0.0214 0.9751 0.6044; H 0.5691 0.3571 0.6027; H 0.6341 0.4803 0.7347; H 0.0590 0.9689 0.7024; H 0.6060 0.3514 0.6984; H 0.6934 0.9453 0.6115; H 0.7612 0.0031 0.6493; H 0.7030 0.1003 0.6214; H 0.7041 0.1904 0.7065; H 0.7674 0.1086 0.7361; H 0.7075 0.0972 0.7597; H 0.7050 0.8711 0.7486; H 0.7672 0.8859 0.7285; H 0.7051 0.8114 0.6885; H 0.9174 0.3092 0.7582; H 0.8726 0.4139 0.7157; H 0.9471 0.4072 0.7223; H 0.9875 0.2296 0.6887; H 0.9408 0.1163 0.6540; H 0.9551 0.1302 0.7214; H 0.8512 0.1440 0.7134; H 0.8047 0.2455 0.6707; H 0.8332 0.1238 0.6458; H 0.9654 0.2094 0.5498; H 0.9442 0.3379 0.5115; H 0.4272 0.6965 0.4830; H 0.3348 0.8933 0.4759; H 0.2835 0.7987 0.4888; H 0.3227 0.7509 0.4475; H 0.8155 0.1156 0.5452; H 0.8898 0.0785 0.5691; H 0.8523 0.0685 0.5021; H 0.9677 0.8119 0.5358; H 0.9018 0.8857 0.5301; H 0.4183 0.3410 0.4740; H 0.4157 0.1266 0.4492; H 0.4021 0.0158 0.4898; H 0.9674 0.5973 0.5102; H 0.3228 0.2293 0.4423; H 0.3053 0.1217 0.4822; H 0.3061 0.2738 0.4983; H 0.9055 0.7253 0.7419; H 0.9454 0.6218 0.7178; H 0.8693 0.6102 0.7000; H 0.9471 0.8985 0.6415; H 0.9913 0.7932 0.6840; H 0.9504 0.8950 0.7073; H 0.8049 0.7647 0.6417; H 0.8360 0.8810 0.6158; H 0.8432 0.8791 0.6824; H 0.6945 0.6216 0.6196; H 0.6611 0.5093 0.5754; H 0.6027 0.0810 0.6015; H 0.6189 0.1786 0.6546; H 0.7483 0.4963 0.5388; H 0.7660 0.6266 0.5761; H 0.0100 0.4598 0.5788; H 0.0257 0.3998 0.6417; H 0.7482 0.3799 0.6142; H 0.7809 0.4970 0.6563; H 0.0161 0.6636 0.6162; H 0.0355 0.6018 0.6789"}, "gas": {"In2(C7H16NO)2(tBu)4": {"search": "The learned potential OrbMol-v2 relaxed 120 shaken starts, with any groups turned, and no other isomer tried. DFT relaxed the shape that it has in the crystal's start, and the potential's lowest. The second ended lower, by 15.3 kJ/mol.", "ligand_atoms_at_bonding_distance": "In has 2 C and 2 O (×2)", "dipole_D": 1.49, "structure_Å": "In 0.571 1.601 -0.834; In -0.211 -1.443 0.672; O -0.890 -0.024 -0.873; O 1.361 0.106 0.590; N -3.329 2.548 -2.927; N 3.690 -2.819 3.047; C -4.220 4.759 -2.578; C -5.244 3.324 -4.365; C -5.564 2.753 -1.932; C 2.915 -3.404 5.303; C 2.141 -4.782 3.348; C 4.546 -4.831 4.053; C 3.387 1.734 -1.995; C 1.634 2.500 -3.613; C 1.943 0.058 -3.154; C 0.550 3.649 1.482; C -1.736 3.145 0.581; C -0.166 4.581 -0.727; C -1.512 -2.404 3.319; C -0.894 0.018 3.333; C -2.876 -0.760 2.015; C -0.268 -4.482 0.125; C -0.228 -3.068 -1.937; C 1.866 -3.388 -0.599; C -3.339 1.180 -3.448; C 2.700 -1.797 2.744; C -2.174 0.089 -1.479; C 2.375 0.441 1.538; C -2.081 0.455 -2.962; C 3.313 -0.721 1.852; C -4.589 3.325 -2.971; C 3.301 -3.947 3.922; C 1.986 1.458 -2.550; C -0.270 3.381 0.219; C -1.465 -1.119 2.489; C 0.346 -3.241 -0.530; H -2.599 3.080 -3.412; H 4.084 -3.187 2.176; H -3.751 4.778 -1.583; H -3.511 5.194 -3.303; H -5.114 5.400 -2.558; H -4.547 3.722 -5.122; H -6.149 3.951 -4.374; H -5.538 2.308 -4.671; H -6.477 3.367 -1.887; H -5.871 1.725 -2.179; H -5.096 2.745 -0.936; H 3.712 -2.753 5.694; H 2.764 -4.236 6.007; H 1.978 -2.827 5.271; H 1.890 -5.620 4.017; H 2.411 -5.201 2.365; H 1.231 -4.175 3.225; H 4.862 -5.207 3.065; H 4.343 -5.701 4.694; H 5.380 -4.256 4.484; H 3.681 0.992 -1.234; H 3.471 2.738 -1.546; H 4.137 1.680 -2.812; H 1.667 3.529 -3.219; H 0.632 2.335 -4.044; H 2.358 2.446 -4.453; H 0.953 -0.186 -3.573; H 2.681 -0.024 -3.980; H 2.193 -0.716 -2.411; H 1.615 3.837 1.260; H 0.497 2.816 2.200; H 0.161 4.552 1.999; H -1.867 2.278 1.249; H -2.359 2.985 -0.314; H -2.139 4.033 1.115; H -0.745 4.431 -1.653; H 0.876 4.804 -1.009; H -0.572 5.490 -0.233; H -0.515 -2.691 3.694; H -1.917 -3.257 2.751; H -2.163 -2.259 4.206; H 0.104 -0.225 3.735; H -1.556 0.216 4.203; H -0.809 0.959 2.766; H -3.539 -0.596 2.892; H -2.893 0.163 1.415; H -3.331 -1.564 1.412; H 0.107 -4.649 1.146; H -0.019 -5.387 -0.469; H -1.369 -4.422 0.175; H 0.165 -2.174 -2.442; H -1.329 -2.991 -1.928; H 0.032 -3.951 -2.559; H 2.310 -3.559 0.396; H 2.351 -2.501 -1.037; H 2.134 -4.261 -1.231; H -3.405 1.129 -4.555; H -4.232 0.661 -3.058; H 2.373 -1.330 3.689; H 1.774 -2.206 2.263; H -2.778 0.860 -0.964; H -2.714 -0.874 -1.375; H 1.919 0.810 2.481; H 2.977 1.276 1.130; H -1.216 1.132 -3.107; H -1.878 -0.441 -3.572; H 3.657 -1.166 0.899; H 4.207 -0.325 2.365"}, "InC15H34NO (the monomer)": {"search": "The learned potential OrbMol-v2 relaxed 56 shaken starts, with its groups turned and its ligands swung about the metal. DFT relaxed the shape that it has in the crystal's start, and the potential's lowest. The second ended lower, by 64.5 kJ/mol.", "net_unpaired_electrons": 0, "ligand_atoms_at_bonding_distance": "In has 2 C and 1 N and 1 O", "dipole_D": 5.34, "structure_Å": "In 0.344 -0.508 0.163; O 1.808 0.542 1.215; N -0.783 1.649 -0.055; C -1.795 1.852 -2.317; C -2.871 0.460 -0.542; C -2.898 2.951 -0.335; C 0.573 -2.289 2.552; C -1.697 -2.528 1.518; C -1.125 -0.494 2.878; C 2.107 -2.319 -1.442; C 1.734 -0.163 -2.641; C -0.064 -1.910 -2.612; C 2.320 1.774 0.796; C 0.217 2.706 -0.378; C 1.268 2.887 0.718; C -2.081 1.742 -0.818; C -0.596 -1.541 1.897; C 1.063 -1.257 -1.813; H -1.017 1.753 0.942; H -1.155 1.024 -2.657; H -2.743 1.799 -2.873; H -1.306 2.801 -2.579; H -3.853 0.504 -1.037; H -3.044 0.322 0.537; H -2.339 -0.426 -0.924; H -2.362 3.900 -0.488; H -3.847 3.015 -0.887; H -3.138 2.855 0.737; H 0.231 -2.780 3.488; H 1.399 -1.608 2.810; H 0.974 -3.083 1.899; H -1.334 -3.304 0.823; H -2.565 -2.038 1.049; H -2.070 -3.052 2.424; H -1.462 -0.984 3.816; H -0.346 0.238 3.147; H -1.998 0.054 2.481; H 1.669 -3.152 -0.868; H 2.934 -1.896 -0.848; H 2.549 -2.754 -2.363; H 2.568 0.313 -2.099; H 1.031 0.630 -2.945; H 2.153 -0.596 -3.574; H -0.560 -2.718 -2.048; H 0.339 -2.361 -3.543; H -0.841 -1.189 -2.917; H 2.820 1.714 -0.203; H 3.107 2.100 1.510; H -0.298 3.669 -0.549; H 0.715 2.431 -1.322; H 0.771 2.983 1.703; H 1.781 3.847 0.526"}}}, "run_times": ["r²SCAN single point on a molecule, to choose its spin, in VASP (104 atoms): 89 s on 32 vCPUs (AMD EPYC).", "rev-vdW-DF2 relaxation of a crystal and its cell in VASP (416 atoms): 3,809 s on 32 vCPUs (AMD EPYC).", "single points on a crystal, up to r²SCAN+rVV10, in VASP (416 atoms): 5,125 s on 32 vCPUs (AMD EPYC).", "single points on a crystal, up to PBE0, in VASP (416 atoms): 41,598 s on 32 vCPUs (AMD EPYC).", "rev-vdW-DF2 single point on a molecule in its crystal's shape, in VASP (104 atoms): 270 s on 32 vCPUs (AMD EPYC).", "a search of a molecule's shapes, with the learned potential OrbMol-v2, 3 runs (52 to 104 atoms): 361 to 1,594 s each on 8 vCPUs (AMD EPYC, Intel Xeon).", "rev-vdW-DF2 relaxation of a molecule in VASP, 2 runs (104 atoms): 1,895 to 3,358 s each on 32 vCPUs (AMD EPYC).", "single points on a molecule, up to r²SCAN+rVV10, in VASP (104 atoms): 827 s on 32 vCPUs (AMD EPYC).", "single points on a molecule, up to PBE0, in VASP (104 atoms): 1,715 s on 32 vCPUs (Intel Xeon).", "r²SCAN single point on a molecule, to choose its spin, in VASP (52 atoms): 51 s on 16 vCPUs (AMD EPYC).", "rev-vdW-DF2 relaxation of a molecule in VASP, 2 runs (52 atoms): 315 to 1,411 s each on 16 vCPUs (AMD EPYC).", "single points on a molecule, up to r²SCAN+rVV10, in VASP (52 atoms): 500 s on 16 vCPUs (AMD EPYC).", "single points on a molecule, up to PBE0, in VASP (52 atoms): 470 s on 16 vCPUs (AMD EPYC)."]}